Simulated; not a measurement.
{"material": "amorphous ZnGa₂O₄", "nominal_atomic_percent": {"Ga": 28.57, "O": 57.14, "Zn": 14.29}, "how_its_cells_were_made": "The learned potential PET-MAD-S 1.6 cooled 6 melts of about 98 atoms (starting temperature 2900 to 3300 K) at 63 to 73 K/ps, with its pressure corrected to DFT's, to 45% of their starting temperature, and then to 300 K in a few ps. VASP, in r²SCAN+rVV10 without spin, then relaxed each glass's atoms and volume at 0 K. Springs kept the hot anions from pairing. So fast a quench leaves more disorder than a real glass has, and the composition may really crystallise or unmix.", "cell": "Number 1 of 6. One cell's values scatter about the glass's.", "atoms_in_the_cell": {"Ga": 28, "O": 56, "Zn": 14}, "structure": {"method": "A learned potential's quench, last relaxed in r²SCAN+rVV10 by our DFT code.", "cubic_cell_side_angstrom": 10.605, "positions_angstrom": {"Ga": [[6.03, 10.38, 3.55], [0.98, 9.08, 1.68], [6.2, 6.28, 3.59], [8.65, 4.7, 2.7], [0.37, 3.5, 4.45], [9.76, 3.43, 10.59], [4.62, 1.76, 1.32], [8.85, 0.67, 1.69], [3.49, 5.72, 3.32], [0.86, 7.09, 3.83], [7.46, 4.59, 8.27], [8.95, 5.81, 5.71], [9.92, 6.73, 0.62], [5.72, 3.16, 3.43], [9.52, 10.01, 9.43], [0.5, 7.65, 6.62], [1.57, 8.08, 9.68], [0.17, 0.38, 4.23], [6.45, 10.09, 0.3], [8.03, 1.97, 4.48], [2.67, 9.7, 4.7], [0.25, 5.48, 8.41], [1.57, 1.61, 2.15], [5.42, 9.64, 6.2], [3.48, 1.27, 7.19], [6.45, 2.01, 6.85], [3.21, 7.2, 7.06], [0.9, 10.53, 7.39]], "O": [[0.67, 6.42, 9.97], [0.16, 9.11, 10.54], [5.18, 9.3, 9.9], [5.13, 1.42, 3.03], [2.61, 0.79, 8.8], [5.25, 0.62, 7.2], [2.95, 1.16, 0.95], [10.38, 10.13, 5.78], [3.32, 3.89, 9.64], [0.01, 0.16, 2.22], [4.64, 7.2, 3.21], [7.22, 6.38, 5.14], [2.8, 5.58, 1.64], [6.95, 9.81, 5.23], [5.27, 3.52, 1.4], [9.91, 4.88, 1.28], [0.84, 2.71, 0.6], [10.32, 0.84, 8.47], [6.66, 6.28, 8.28], [7.84, 0.53, 3.21], [1.5, 6.04, 7.2], [3.13, 7.64, 8.84], [1.52, 3.24, 3.07], [2.21, 8.12, 5.81], [8.26, 1.54, 6.48], [2.6, 8.8, 0.66], [2.37, 0.13, 6.31], [0.06, 7.43, 2.13], [8.29, 10.2, 0.28], [7.46, 6.02, 2.3], [5.84, 9.45, 1.95], [5.85, 1.23, 0.06], [6.31, 2.43, 5.09], [1.93, 0.69, 3.8], [8.47, 4.3, 6.77], [4.11, 5.6, 6.75], [8.67, 2.23, 0.78], [10.34, 3.8, 8.88], [8.42, 7.23, 10.41], [9.88, 1.99, 4.18], [0.7, 3.39, 6.21], [6.16, 3.27, 8.14], [5.18, 6.56, 0.24], [3.55, 2.96, 6.67], [1.96, 5.67, 4.34], [9.59, 6.57, 7.48], [8.35, 9.37, 8.15], [7.59, 3.3, 3.13], [7.85, 4.37, 10.08], [5.0, 4.78, 3.91], [4.48, 9.83, 4.61], [5.0, 8.09, 7.03], [9.71, 4.87, 4.19], [1.7, 8.72, 3.4], [10.13, 7.27, 5.1], [0.7, 8.8, 8.06]], "Zn": [[4.33, 4.08, 8.05], [8.19, 7.52, 8.51], [8.49, 10.13, 6.37], [4.14, 4.93, 0.39], [4.44, 8.07, 1.42], [7.0, 6.07, 0.37], [6.85, 2.88, 0.22], [1.32, 4.46, 1.54], [3.48, 10.21, 10.08], [2.38, 4.48, 6.18], [5.87, 6.38, 6.46], [9.78, 2.66, 7.26], [2.2, 2.37, 9.85], [5.1, 7.54, 9.12]]}}, "density": {"method": "The volume that VASP's r²SCAN+rVV10 gave after the learned potential's quench.", "known_error": "It was 4% from the measured density (root mean square) in 45 oxide glasses and dense films.", "g_per_cm3": 5.24}, "thermal_conductivity": {"method": "Calculated by the harmonic theory of Allen and Feldman, in r²SCAN+rVV10 without spin, by our plane-wave PAW DFT code. That relaxed the cell's atoms again at its volume, to 0.003 eV/Å, and found its force constants by perturbation theory, at 500 eV and Γ. They were interpolated to 4×4×4 wavevectors, with the long-ranged forces of the Born charges. A mode's diffusivity sums its couplings to the others by the heat flux, and we gave that sum's delta function a Gaussian's standard deviation of 1.1 meV, which is four spacings of the lower half of the modes. The modes have Bose–Einstein statistics, and the structure is frozen at every temperature. Anharmonicity, the long free paths of sound waves, any electrons' heat and a film's interfaces are left out.", "known_error": "It usually reads low, and it failed its check on films. For about 55 bulk oxide glasses at room temperature, it gave a median 0.8 of the measured value, and 0.65 to 1.1 for eight in ten. About a quarter of those were measured as diffusivities, which we multiplied by our own heat capacities. For 19 oxide and nitride films the median was 0.8 too, but that range was 0.5 to 1.6, and it predicted the changes between one laboratory's films no better than assuming none. In–Zn and In–Ga–Zn oxides read 0.45 to 0.75, and no oxide of Hf or Zr could be checked. Other temperatures are nearly unchecked, and the cold values can be much lower still, as Si₃N₄'s was at 100 K.", "at_300_k_w_per_m_k": 0.795, "along_x_y_and_z_at_300_k_w_per_m_k": [0.828, 0.727, 0.829], "by_temperature_w_per_m_k": {"100 K": 0.46, "150 K": 0.597, "200 K": 0.688, "250 K": 0.751, "300 K": 0.795, "400 K": 0.849, "500 K": 0.879, "600 K": 0.897}}, "dielectric_response": {"method": "Perturbation theory in r²SCAN+rVV10 by our DFT code, on a shifted 2×2×2 mesh, with the ions' part from the harmonic modes at Γ. One soft mode can dominate that part in a cell.", "known_error": "These weren't themselves checked against measurements. In 356 oxide cells both constants were a median 2% above those of a method in VASP, whose static constant erred by about 25% against measured oxides. That one was 1.6 to 1.8 times too high for five of nine films with much La or Zr, and only 0.4 to 0.6 of the four highest measured constants, those of Nb₂O₅, SrTa₂O₆, LaLuO₃ and a bismuth borate.", "electronic_dielectric_constant": 3.67, "static_dielectric_constant": 11.6, "mean_born_charges_e": {"Ga": 2.87, "O": -1.96, "Zn": 2.11}}, "run_times": ["r²SCAN+rVV10 relaxation, perturbation theory with a field and Allen–Feldman sums in our DFT code (98 atoms): 613 s on 16 vCPUs (AMD EPYC)."]}